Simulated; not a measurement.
{"formula": "NaAlAsH", "space_group": "P6_3mc", "property": "band gap", "method": {"name": "HSE06, without phonons or spin–orbit coupling, but for the values that name the coupling", "program": "dft", "known_error": "In our tests on 150 semiconductors to which it gave 1 to 4 eV, HSE06 missed the measured gap by 0.3 eV on average, and was up to about 1 eV too narrow in ionic ones."}, "notes": ["In our tests on 16 gaps under 4 eV, HSE06 with the coupling was 0.2 eV narrower than measured on average, and it can be 1 eV narrower in an ionic crystal."], "structure": {"cell": {"a": 3.984, "c": 10.814}, "sites": [["Na", "2b", "1/3", "2/3", 0], ["Al", "2a", 0, 0, 0.2312], ["As", "2b", "1/3", "2/3", 0.3082], ["H", "2a", 0, 0, 0.0779]], "relaxed_in": "r²SCAN", "starting_structure": "a calculated one from the Alexandria database"}, "values": {"band_gap_eV": 2.79, "gap_type": "indirect", "valence_top_at": "Γ", "conduction_bottom_at": "M", "least_direct_gap_eV": 3.39, "least_direct_gap_at": "Γ", "band_gap_with_spin_orbit_eV": 2.7}, "ground_state": {"method": "r²SCAN", "program": "dft", "energy_above_hull_meV_per_atom": 0, "band_gap_eV": 2.49, "magnetic_order": "none"}, "notes_on_the_results": {"notes": ["The gap with spin–orbit coupling is HSE06's, less the 0.09 eV that the coupling takes from the gap in r²SCAN on this structure."]}, "run_times": {"this_property": ["HSE06 single point with band energies (8 atoms, 108 k-points, bands at 2 k-points): 20 s on 16 vCPUs (Intel Xeon).", "r²SCAN+SOC single point with band energies (8 atoms, 108 k-points, with a search for the band edges over many further k-points): 10 s on 16 vCPUs (Intel Xeon).", "Together these used 8.0 vCPU-minutes.", "Of these, the runs added for a study of the band edges with spin–orbit coupling (methods run: r²SCAN+SOC) used 2.7 vCPU-minutes.", "A calculation may also rest on runs that weren't added for it."]}}